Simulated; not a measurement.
{"formula": "Ni2ZrAl", "space_group": "Fm-3m", "property": "relaxed structure and formation energy", "method": {"name": "r²SCAN", "program": "dft", "known_error": "On alloys and other crystals with few anions or none in our tests, it missed measured formation enthalpies by 0.05 eV per atom and volumes by 1.5% on average. Its competing phases and elements may have used one too. Put on one zero, their energies agreed within 0.13 meV per atom in nine of ten, but about one magnetic run in fifty ended in another state."}, "notes": ["A learned potential took the relaxation's first steps, and DFT finished it. No distortion of lower symmetry was looked for, except any that an order of spins or orbitals brings, so the crystal may be unstable against one.", "The hull is built from a list of measured and predicted phases of these elements, in the same method. Most of those were relaxed by a learned potential and then loosely by DFT, which in a few left the potential's cell as it was.", "In our tests the cohesive energies of 22 transition metals missed by 0.4 eV per atom on average, and a compound carries its elements' errors in proportion.", "The states at the Fermi level are averaged over about 0.1 eV.", "A real form can lie above another if it is made at high pressure or temperature. DFT can also misrank two forms, as r²SCAN puts rutile above anatase, and hcp Co above bcc."], "values": {"formation_energy_eV_per_atom": -0.608, "energy_above_hull_meV_per_atom": 31, "cohesive_energy_eV_per_atom": 5.25, "band_gap_eV": 0.0, "states_at_fermi_level_per_eV_per_atom": 0.78, "unenhanced_sommerfeld_coefficient_mJ_per_K2_per_mol_of_atoms": 1.84, "density_g_per_cm3": 6.95, "volume_Å3_per_atom": 14.07, "magnetic_order": "none", "dimensions_of_bonding": 3, "is_polar": false, "nearest_neighbours_Å": {"Ni–Al": 2.63, "Ni–Zr": 2.63}, "neighbours": {"Ni": "4 Al at 2.63 Å, 4 Zr at 2.63 Å and 6 Ni at 3.04 Å", "Zr": "8 Ni at 2.63 Å and 6 Al at 3.04 Å", "Al": "8 Ni at 2.63 Å and 6 Zr at 3.04 Å"}, "lowest_mixture_of_other_formulas": [{"formula": "Zr6Ni16Al7", "space_group": "Fm-3m", "share_of_atoms": 0.725, "formation_energy_eV_per_atom": -0.616, "structure_is_from": "Alexandria"}, {"formula": "ZrNiAl", "space_group": "P-62m", "share_of_atoms": 0.225, "formation_energy_eV_per_atom": -0.677, "structure_is_from": "the Materials Project"}, {"formula": "ZrNi", "space_group": "Cmcm", "share_of_atoms": 0.05, "formation_energy_eV_per_atom": -0.456, "structure_is_from": "the Materials Project"}], "energy_above_that_mixture_meV_per_atom": 14}, "measured": ["Measured: Sommerfeld coefficient 3.417 mJ/(K²·mol of atoms) (Heusler).", "Measured: band gap 0 eV (Heusler, a metal, no gap)."], "structure": {"cell": {"a": 6.083}, "sites": [["Ni", "8c", 0.25, 0.25, 0.25], ["Zr", "4a", 0, 0, 0], ["Al", "4b", 0.5, 0.5, 0.5]], "relaxed_in": "r²SCAN", "before_relaxation": {"source": "a calculated one from the Materials Project", "space_group": "Fm-3m", "cell": {"a": 6.08}, "sites": [["Ni", "8c", 0.25, 0.25, 0.25], ["Zr", "4a", 0, 0, 0], ["Al", "4b", 0.5, 0.5, 0.5]]}}, "notes_on_the_results": {"notes": ["The formation energy is relative to ferromagnetic fcc Ni, ω-Zr (lower in r²SCAN than its usual form) and fcc Al.", "The crystal lies 31 meV per atom above another structure of this formula, one from OQMD in space group P6_3/mmc. That structure has a formation energy of −0.639 eV per atom and 14.5 Å³ per atom, and is listed with 8 atoms in its primitive cell. On its own mesh of k-points, that structure's gap is zero in r²SCAN.", "The relaxed crystal is itself among the listed phases, one from the Materials Project, and the Materials Project or the COD lists a sample in its space group.", "No lower state came from starting with parallel or opposed spins."]}, "run_times": {"relaxation_and_ground_state": ["r²SCAN single point, 15 runs: from 5 s (4 atoms, 8×8×8 k-mesh, light settings) to 16 s (8 atoms, 256 k-points, spin-polarised, light settings) on 4 vCPUs (AMD EPYC), summing to 2.2 min.", "r²SCAN relaxation, 2 runs (4 atoms, 4 steps): 7 s (9×9×9 k-mesh) and 13 s (16×16×16 k-mesh) on 4 vCPUs (AMD EPYC).", "r²SCAN single point with band energies (4 atoms, 9×9×9 k-mesh, bands at 132 k-points): 7 s on 4 vCPUs (AMD EPYC).", "Together these used 10 vCPU-minutes."]}}